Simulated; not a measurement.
{"formula": "CsK2VBr8", "space_group": "P2/m", "property": "Bader charges", "method": {"name": "r²SCAN+rVV10, with Bader's analysis of the density", "program": "our DFT code", "known_error": "In our tests on over 100 crystals, our DFT code's and VASP's mean charges of an element differed by 0.01 e in the median, and by about 0.3 e at most, in perchlorates, where our DFT code's match a calculation with all the electrons."}, "notes": ["Sites are numbered by element in the order of the structure's list, and are given only where an element's atoms differ by 0.05 e or more.", "A Bader charge is not an oxidation state: in a salt it's usually smaller, and in an alloy it also counts how the atoms share the space.", "Our own script averages the atoms' charges, and gives any maximum of the density on a bond between two like atoms of a non-metal or metalloid to those atoms.", "Electrons between the atoms, as in an electride, count as an atom's unless the density has a maximum there.", "The remaining notes are on the crystal's structure and ground state.", "Without a U, r²SCAN+rVV10 can turn an insulating oxide or halide with moments into a metal.", "r²SCAN+rVV10 can give a metal moments that are too large, or that the real one lacks, and can choose the wrong order."], "structure": {"cell": {"a": 5.873, "b": 7.042, "c": 9.418, "beta": 107.37}, "sites": [["Cs", "1a", 0, 0, 0], ["K", "2n", 0.3411, 0.5, 0.6816], ["V", "1c", 0, 0, 0.5], ["Br", "2m", 0.3562, 0, 0.7281], ["Br", "2n", 0.2475, 0.5, 0.002], ["Br", "4o", 0.1758, 0.2475, 0.3772]], "relaxed_in": "r²SCAN+rVV10", "starting_structure": "a calculated one from the Alexandria database"}, "values": {"mean_charges_e": {"Cs": 0.87, "K": 0.85, "V": 1.71, "Br": -0.53}, "charges_of_unlike_sites_e": {"Br1": -0.6, "Br2": -0.37, "Br3": -0.58}, "mean_basin_volumes_Å3": {"Cs": 38.2, "K": 20.2, "V": 9.5, "Br": 35.4}}, "ground_state": {"method": "r²SCAN+rVV10", "program": "our DFT code", "energy_above_hull_meV_per_atom": 31, "magnetic_order": "ferromagnetic"}, "run_times": {"this_property": ["Our DFT code, r²SCAN+rVV10 single point with Bader charges (12 atoms, 240 k-points, spin-polarised): 87 s on 16 vCPUs (Intel Xeon)."]}}